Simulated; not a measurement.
{"formula": "Ga2O3", "space_group": "C2/m", "property": "point defect", "of": {"defect": "Pr on Ga's site", "site": ["Ga", "4i", 0.3413, 0, 0.1855]}, "method": {"name": "HSE06 supercell at one k-point, with the atoms relaxed from where r²SCAN left them after a search in PBEsol, and corrected for its size, with r²SCAN's changes of energy in a larger supercell of 160 atoms, with the 4f electrons of Pr held in the core, as many as Pr³⁺ has", "program": "VASP 6.6.1, with our DFT code for the band gap and the permittivities, and pydefect 0.10.1 for the correction", "known_error": "This sort of defect wasn't checked systematically, but donors' levels deeper than 0.1 eV were 0.3 eV from measured ones on average, and anion vacancies' 0.5 eV; any level at which the 4f shell of Pr gains or loses an electron is missing, and so is any charge that needs one; those tests had no larger supercell and no relaxation in the hybrid."}, "notes": ["An electron that might trap itself beside it wasn't sought. An element's sites are numbered in the order in which the structure lists them.", "The remaining notes are on the crystal's structure and ground state.", "The gap in r²SCAN is typically 20 to 30% too narrow, by our tests."], "caution": "Some of these results are doubtful; see the notes after them.", "structure": {"cell": {"a": 12.255, "b": 3.039, "c": 5.808, "beta": 103.81}, "sites": [["Ga", "4i", 0.0905, 0, 0.2948], ["Ga", "4i", 0.3413, 0, 0.1855], ["O", "4i", 0.1642, 0, 0.6092], ["O", "4i", 0.1733, 0, 0.0635], ["O", "4i", 0.4963, 0, 0.7562]], "relaxed_in": "r²SCAN", "starting_structure": "a measured one from the Crystallography Open Database"}, "values": {"stable_charges": null, "transition_levels": null}, "ground_state": {"method": "r²SCAN", "program": "our DFT code", "energy_above_hull_meV_per_atom": 0, "magnetic_order": "none"}, "notes_on_the_results": {"notes": ["Charges from +2 to −2 were calculated, in a supercell of 80 atoms whose images lie 9.5 Å apart. There, at one mean-value k-point, away from Γ, VASP relaxed 72 defect structures with PBEsol, and then, with r²SCAN, the best at each charge that the defect held. A relaxation stops, often at its first step in the second functional, once it is predicted to gain under 4 meV more in the first or 8 meV in the second, and that gain is counted. One that runs out of steps may have up to 50 meV left. The size correction (after Kumagai and Oba) uses a static permittivity of 10.0 to 12.4 by axis. Each of two sites of Ga had its own search through the charges. The numbers here are for the site Ga2, on which the defect costs least in r²SCAN, to within 0.1 eV, in mid-gap.", "VASP then relaxed the perfect cell and three of the defect's structures in HSE06, on the same lattice. The perfect cell's atoms moved by up to 0.01 Å, which gained 0.03 eV, and the defect's structures were given the same moves beforehand. The valence-band top is the perfect cell's highest level, moved by r²SCAN's step from its k-point to the true top. The gap of 4.21 eV is HSE06's by our DFT code on r²SCAN's structure, plus the 0.03 eV by which relaxing widened it at the cell's k-point.", "With r²SCAN, VASP also relaxed the states that are stable or nearly so in a larger supercell, of 160 atoms whose images lie 12.2 Å apart, and corrected them likewise. That changed their energies by 0.00 eV at +1 and −0.04 eV at 0. HSE06 wasn't run in that cell, and its energies at those charges are given the same changes.", "Its levels in HSE06 aren't settled, since the study in r²SCAN, with self-interaction taken out, traps a hole on it, and the hybrid binds it less than that study does, and by under 0.6 eV if at all, starting from a structure from that study.", "Counting from the valence-band top, the study from r²SCAN's energies, in HSE06's gap of 4.18 eV on r²SCAN's structure, has (+1/0) at 0.79 eV. That study's energy at a charge of +1 isn't plain r²SCAN's, whose self-interaction tends to spread a carrier. The trapped hole's energy is taken from its orbital, as calculated in the same structure without that carrier. Not all of that study's levels are settled.", "These further numbers aren't settled. By HSE06's own states, at +2, +1 and 0, (+1/0) lies 0.39 eV above the valence-band top."]}, "run_times": {"this_property": ["Our DFT code, r²SCAN single point (10 atoms, 96 k-points): 14 s on 4 vCPUs (Intel Xeon).", "Our DFT code, HSE06 single point with band energies (10 atoms, 72 k-points, bands at 5 k-points): 32 s on 16 vCPUs (Intel Xeon).", "Our DFT code, r²SCAN single point with band energies (10 atoms, 200 k-points, bands at 4 k-points): 5 s on 4 vCPUs (Intel Xeon).", "Our DFT code, r²SCAN DFPT Γ-point phonons, permittivity and Born charges with their ground state (10 atoms, 96 k-points, further k-points of its own for the field's response): 20 s on 16 vCPUs (Intel Xeon).", "pydefect, finite-size charge corrections, 87 runs: 2 to 5 s each on 4 vCPUs, summing to 3.8 min.", "Its runs, timed or not, include those on the perfect crystal, and the semilocal search for the defect's structures."]}}